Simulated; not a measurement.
{"series": "Permittivity and gap: a (001) superlattice of rock-salt SrO and BaO, stress-free", "what_changes": "the number of planes of each", "about": "These values are gathered from the members' own records, and the series may have further members that aren't given here. A pair of members is compared in the methods that have both. The methods disagree on it if two put it in opposite orders, each by more than any stated margin, and it's otherwise too close to tell if one is within that margin. Signs are counted likewise. A percentage is null where the mean size is within the margin. Agreement between methods doesn't show that they're right.", "quantities": [{"quantity": "1000 over the mean static permittivity"}, {"quantity": "the gap, in eV", "methods_and_checks": [{"for": ["SrO alone"], "about": "DFT in VASP at 0 K, in small ordered cells, from structures that the learned potential PET-MAD proposed. Each functional has its own relaxations, but for the hybrids and any G₀W₀, which are on the r²SCAN+rVV10 structures. Of the checks against measurements that bear on such cells, HSE06 passed 1 and missed none, as the members' records say."}, {"for": ["3 and 1", "2 and 1", "1 and 1", "2 and 2"], "about": "DFT in VASP at 0 K, in small ordered cells, from structures that the learned potential PET-MAD proposed. Each functional has its own relaxations, but for the hybrids and any G₀W₀, which are on the r²SCAN+rVV10 structures. Of the checks against measurements that bear on such cells, HSE06 passed 1 and missed none, as the members' records say. None was of a superlattice."}]}, {"quantity": "1000 over the static permittivity normal to the layers", "methods_and_checks": ["DFT in VASP at 0 K, in small ordered cells, from structures that the learned potential PET-MAD proposed. Each functional has its own relaxations. Of the checks against measurements that bear on such cells, r²SCAN+rVV10 passed 2 and missed none, as the members' records say. None was of a superlattice."]}, {"quantity": "the permittivity between fields of ±1 MV/cm normal to the layers", "methods_and_checks": ["DFT in VASP at 0 K, in small ordered cells, from structures that the learned potential PET-MAD proposed. Each functional has its own relaxations. For such cells it has no check against measurements."], "agreement": {"margin": 1.2, "all methods": {"on_each_pair's_order": {"agree": 3, "disagree": 3}}, "PBEsol against r²SCAN+rVV10": {"on_each_pair's_order": {"agree": 3, "disagree": 3}, "mean_difference": -3.83, "mean_absolute_difference_as_percent_of_the_mean_size": 60.3}}}]}